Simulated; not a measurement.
{"formula": "Ba6AsP2N", "space_group": "P2_1/c", "property": "relaxed structure and formation energy", "method": {"name": "r²SCAN+rVV10", "program": "dft"}, "notes": ["A learned potential took the relaxation's first steps, and DFT finished it. No distortion of lower symmetry was looked for, except any that an order of spins or orbitals brings, so the crystal may be unstable against one.", "The hull is built from a list of measured and predicted phases of these elements, in the same method. Most of those were relaxed by a learned potential and then loosely by DFT, which in a few left the potential's cell as it was.", "A label such as Ba1 counts that element's sites, in the structure's order.", "The formation energy is relative to bcc Ba, grey As, black P (measured enthalpies usually start from red P or else from white P, which lies higher) and N₂ molecules.", "Our list of phases has no other structure of this formula, so none was compared."], "caution": "Some of these results are doubtful; see the notes after them.", "values": {"formation_energy_eV_per_atom": -1.083, "energy_above_hull_meV_per_atom": 80, "cohesive_energy_eV_per_atom": 3.91, "band_gap_eV": 0.83, "gap_is_direct": true, "least_direct_gap_eV": 0.83, "density_g_per_cm3": 4.69, "volume_Å3_per_atom": 34.5, "magnetic_order": "none", "dimensions_of_bonding": 3, "is_polar": false, "nearest_neighbours_Å": {"Ba–N": 2.72, "Ba–As": 3.16, "Ba–P": 3.18}, "neighbours": {"Ba1": "1 N at 2.79 Å, 1 As at 3.18 Å and 2 P at 3.18 and 3.24 Å [BaNAsP₂, with angles of 88 to 134°]", "Ba2": "1 N at 2.72 Å, 3 P (1 at 3.20, 1 at 3.55 and 1 at 3.98 Å), 1 As at 3.23 Å and 5 Ba at 3.84 to 4.01 Å", "Ba3": "1 N at 2.86 Å, 1 As at 3.16 Å, 3 P (1 at 3.21, 1 at 3.53 and 1 at 3.95 Å) and 4 Ba at 3.82 to 4.01 Å", "As": "6 Ba (2 at 3.16, 2 at 3.18 and 2 at 3.23 Å)", "P": "8 Ba at 3.18 to 3.98 Å", "N": "6 Ba (2 at 2.72, 2 at 2.79 and 2 at 2.86 Å)"}, "lowest_mixture_of_other_formulas": [{"formula": "Ba3P2", "space_group": "I-42d", "share_of_atoms": 0.5, "formation_energy_eV_per_atom": -1.259, "structure_is_from": "the Materials Project"}, {"formula": "Ba3AsN", "space_group": "P6_3/mmc", "share_of_atoms": 0.5, "formation_energy_eV_per_atom": -1.068, "structure_is_by_analogy": true}], "energy_above_that_mixture_meV_per_atom": 80}, "structure": {"cell": {"a": 7.65, "b": 8.227, "c": 13.309, "beta": 124.54}, "sites": [["Ba", "4e", 0.1355, 0.067, 0.2702], ["Ba", "4e", 0.2723, 0.6701, 0.0636], ["Ba", "4e", 0.4055, 0.2031, 0.072], ["As", "2a", 0, 0, 0], ["P", "4e", 0.2778, 0.0778, 0.7503], ["N", "2d", 0.5, 0, 0.5]], "relaxed_in": "r²SCAN+rVV10", "before_relaxation": {"source": "a calculated one from the Alexandria database", "space_group": "P2_1/c", "cell": {"a": 7.727, "b": 8.275, "c": 13.503, "beta": 123.5}, "sites": [["Ba", "4e", 0.1305, 0.0664, 0.2681], ["Ba", "4e", 0.2798, 0.6711, 0.0693], ["Ba", "4e", 0.404, 0.2016, 0.0719], ["As", "2a", 0, 0, 0], ["P", "4e", 0.2834, 0.0788, 0.7536], ["N", "2d", 0.5, 0, 0.5]]}}, "notes_on_the_results": {"notes": ["Through its 1 As, 2 P and 1 N, Ba1 shares edges with 6 Ba, and corners with 12 Ba (Ba–N/P/As–Ba 89 to 180°). Through their 1 As, 3 P and 1 N, Ba2 and Ba3 each share edges with 9 Ba, and corners with 13 Ba (Ba–As/P/N–Ba 95 to 180°).", "No moments survive from a start with parallel spins.", "The band gap is direct, at Γ.", "At its size, the gap in r²SCAN+rVV10 is typically 20 to 40% too narrow, by our tests, and can be under half the real one."], "on_the_method": {"known_error": "On compounds with a large volume per atom in our tests, it missed measured formation enthalpies by 0.06 eV per atom and volumes by 1.7% on average. Its competing phases and elements may have used any of our builds. Put on one zero, their energies agreed within 0.13 meV per atom in nine of ten, but about one magnetic run in fifty ended in another state."}}, "run_times": {"relaxation_and_ground_state": ["The learned potential PET-MAD, first guess at the structure, which DFT may not use (20 atoms): 12 s on 4 vCPUs (Intel Xeon).", "r²SCAN+rVV10 single point, 2 runs (20 atoms): 14 s (18 k-points, spin-polarised) and 20 s (60 k-points) on 16 vCPUs (AMD EPYC).", "r²SCAN+rVV10 relaxation (20 atoms, 36 k-points, 7 steps): 29 s on 16 vCPUs (AMD EPYC).", "r²SCAN+rVV10 single point with band energies, 2 runs (20 atoms, 36 k-points): 12 s (bands at 6 k-points) and 36 s (bands at 94 k-points) on 16 vCPUs (AMD EPYC).", "Together these used 30 vCPU-minutes."]}}